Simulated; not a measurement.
{"formula": "UCrB4", "space_group": "Pbam", "property": "magnetic ground state among collinear orders", "method": {"name": "r²SCAN", "program": "dft", "known_error": "On compounds of Ce, Yb and the actinides in our tests, it told rightly whether a magnet has a net moment or is an antiferromagnet in 29 of 41, and gave moments to 30 of 43 that have no magnetic order."}, "notes": ["The moments are spins alone, and a site's is that within a sphere whose radius is about 0.4 of its atom's shortest bond.", "The values with spin–orbit coupling rest on a further run, with no atom moved and the spins started along c. All the others leave it out.", "A partly filled 5f shell has several states in r²SCAN, and a calculation can end in one that is up to 0.1 eV per atom above the lowest, with another gap and another ranking of the magnetic orders. In our tests, r²SCAN's volumes for metals with moments on uranium ran from 4% too small to 7% too large.", "The moments on uranium are the spins alone, without the orbital moment, which opposes the spin and is usually as large or larger. The real moments on uranium, and their order, may be quite different, and in many such metals they vanish.", "The fillings of the 5f orbitals in these states weren't compared, so some of the difference between them may not be a coupling of the spins.", "DFT can miss strong correlation in the 5f bands of uranium, so the real states at the Fermi level may be quite different.", "r²SCAN can give a metal moments that are too large, or that the real one lacks, and can choose the wrong order."], "caution": "Some of these results are doubtful; see the notes after them.", "values": {"magnetic_order": "antiferromagnetic", "kind_of_order_is_decided_in_this_method": true, "net_moment_μB_per_formula_unit": 0.0, "site_moments_μB": {"U": [1.3, -1.3], "Cr": [1.37, -1.37]}, "with_spin_orbit": {"sizes_of_spin_moments_μB": {"U": 0.98, "Cr": 1.36}}, "without_it_on_the_same_k_points": {"sizes_of_spin_moments_μB": {"U": 1.3, "Cr": 1.36}}, "list_of_orders": [{"order": "the ground state's order (spins opposed in none of the Cr–Cr pairs at 2.48 Å, none of the Cr–U pairs at 2.99 Å and all at 3.01 Å)", "energy_meV_per_magnetic_atom": -30}, {"order": "spins opposed in none of the Cr–Cr pairs at 2.48 Å, half of the Cr–U pairs at 2.99 Å and half at 3.01 Å", "energy_meV_per_magnetic_atom": -25}, {"order": "spins opposed in none of the Cr–Cr pairs at 2.48 Å, 1/4 of the Cr–U pairs at 2.99 Å and 3/4 at 3.01 Å", "energy_meV_per_magnetic_atom": -23}, {"order": "Cr opposed to U (spins opposed in none of the Cr–Cr pairs at 2.48 Å, all of the Cr–U pairs at 2.99 Å and all at 3.01 Å)", "energy_meV_per_magnetic_atom": -23}, {"order": "spins opposed in all of the Cr–Cr pairs at 2.48 Å, half of the Cr–U pairs at 2.99 Å and half at 3.01 Å (0.6 to 1.4 μB on Cr)", "energy_meV_per_magnetic_atom": -11.5}, {"order": "parallel spins (0.6 μB on Cr)", "energy_meV_per_magnetic_atom": 0}]}, "structure": {"cell": {"a": 5.927, "b": 11.476, "c": 3.461}, "sites": [["U", "4g", 0.1262, 0.1506, 0], ["Cr", "4g", 0.1312, 0.4118, 0], ["B", "4h", 0.0277, 0.6915, 0.5], ["B", "4h", 0.1146, 0.5458, 0.5], ["B", "4h", 0.1355, 0.9665, 0.5], ["B", "4h", 0.2156, 0.8128, 0.5]], "relaxed_in": "r²SCAN", "starting_structure": "a calculated one from the Materials Project"}, "ground_state": {"method": "r²SCAN", "program": "dft", "energy_above_hull_meV_per_atom": 0}, "notes_on_the_results": {"notes": ["By their coarse meshes of k-points, the list's energies can be several meV off.", "Spins are parallel out to 3.00 Å, and opposed in all of the Cr–U pairs at 3.02 Å and in all at 3.08 Å. The spins form (100) layers 1.5 Å apart, two up and two down.", "This is the lowest state found from 58 collinear starts. The list's distances and energies, per U or Cr atom, are from rougher runs with fewer k-points, on the structure relaxed from parallel spins. With the two compared states relaxed and with the full k-points, this state lies 33 meV per U or Cr atom below the state whose large U and Cr spins are parallel. The list leaves out further states, from −22 up.", "Spin–orbit coupling takes the ground state's density of states at the Fermi level from 0.42 to 0.52 per eV per atom."]}}